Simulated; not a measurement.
{"formula": "Sc2Te3", "space_group": "Fddd", "property": "lattice thermal conductivity", "of": {"temperature_K": 600}, "method": {"name": "the phonons' Boltzmann equation with three-phonon, four-phonon and isotope scattering, and wave-like tunnelling between branches, on forces from r²SCAN+rVV10", "program": "The DFT code, phono3py 4.13 and FourPhonon 1.3, with our own scripts for the force constants", "known_error": "In our test of r²SCAN near 300 K on 44 crystals that are bonded in three dimensions, it lay typically 13% above single crystals' measured values and 50% above polycrystals', and one in ten was off by a factor of 2."}, "notes": ["The conductivity is a mean over directions, for the perfect lattice as it is at 0 K, whether or not that survives to this temperature.", "The force constants were fitted to the forces in 70 randomly displaced supercells, without the long-range forces of Born charges, for which the crystal's gap in r²SCAN+rVV10 is too narrow.", "The strongest bonds set the cubic forces' share, which says little of a loosely held atom.", "The carriers' medians are weighted by the heat that each mode carries, and that of the free path needn't be the product of the other two. These medians follow whichever modes still carry the heat, so more scattering can raise them.", "Branches are counted from the lowest at each wavevector.", "The phonons' mesh has 300 wavevectors, and a listed mode's share of the heat is that of all its equivalent wavevectors together. The modes nearest Γ also stand for the longer waves that the mesh misses, so their shares, and those of the lowest frequencies, depend on the mesh.", "Tunnelling between branches is in the conductivity, and is left out of the shares of the heat and of the medians.", "The grains' walls are taken to scatter every phonon. The values by axis within one grain have the bulk crystal's tunnelling.", "An element's sites are numbered in the order in which the structure lists them.", "Wavevectors q are in the reciprocal axes of the conventional cell.", "The values leave out spin–orbit coupling.", "The remaining notes are on the crystal's structure and ground state.", "With spin–orbit coupling a gap in r²SCAN+rVV10 is usually too narrow, so it needn't be nearer the real one than the gap without."], "caution": "The crystal's structure or ground state is in some doubt; see the notes after the results.", "structure": {"origin_choice": 2, "cell": {"a": 8.255, "b": 11.661, "c": 24.681}, "sites": [["Sc", "16g", 0.125, 0.125, 0.0428], ["Sc", "16g", 0.125, 0.125, 0.3746], ["Te", "16e", 0.378, 0.125, 0.125], ["Te", "32h", 0.1247, 0.3749, 0.5419]], "relaxed_in": "r²SCAN+rVV10", "starting_structure": "a measured one from the Crystallography Open Database"}, "values": {"conductivity_W_per_m_K": 1.8, "conductivity_by_axis_W_per_m_K": {"a": 1.7, "b": 1.9, "c": 1.8}, "isotopically_pure_conductivity_W_per_m_K": 1.8, "conductivity_in_100_nm_grains_W_per_m_K": 1.2, "conductivity_by_axis_within_one_100_nm_grain_W_per_m_K": {"a": 1.2, "b": 1.3, "c": 1.2}, "frequency_below_which_heat_is_carried_in_100_nm_grains_cm-1": {"50%": 40, "90%": 110}, "percent_of_heat_by_the_lowest_three_branches_in_100_nm_grains": 62, "lattice_thermal_diffusivity_mm2_per_s": 1.3, "isochoric_heat_capacity_MJ_per_m3_K": 1.38, "heat_carriers": {"median_free_path_nm": 34, "median_speed_km_per_s": 1.9, "median_lifetime_ps": 16, "percent_of_heat_capacity_that_carries_half_the_heat": 0.75}, "frequency_below_which_heat_is_carried_cm-1": {"50%": 35, "90%": 82}, "percent_of_heat_by_frequency_cm-1": {"0 to 20": 24, "20 to 40": 41, "40 to 60": 19, "60 to 80": 6, "80 to 100": 3, "100 to 120": 2, "120 to 140": 2, "over 140": 4}, "percent_of_heat_by_branch": {"1": 31, "2": 20, "3": 22, "4": 5, "5": 5, "6": 2, "7 to 60": 16}, "modes_that_carry_the_most_heat": [{"branch": 2, "at": "q = (0, 1/5, 0)", "equivalent_wavevectors": 2, "frequency_cm-1": 12, "speed_km_per_s": 2.0, "lifetime_ps": 190, "percent_of_heat": 3.8}, {"branch": 1, "at": "q = (0, 0, 1/3)", "equivalent_wavevectors": 2, "frequency_cm-1": 10, "speed_km_per_s": 2.1, "lifetime_ps": 200, "percent_of_heat": 3.1}, {"branch": 3, "at": "q = (0, 0, 1/3)", "equivalent_wavevectors": 2, "frequency_cm-1": 18, "speed_km_per_s": 3.9, "lifetime_ps": 59, "percent_of_heat": 3.0}, {"branch": 1, "at": "q = (1/5, 0, 1/3)", "equivalent_wavevectors": 4, "frequency_cm-1": 19, "speed_km_per_s": 2.0, "lifetime_ps": 65, "percent_of_heat": 2.9}, {"branch": 3, "at": "q = (1/5, 1/5, 0)", "equivalent_wavevectors": 4, "frequency_cm-1": 36, "speed_km_per_s": 3.2, "lifetime_ps": 25, "percent_of_heat": 2.8}, {"branch": 1, "at": "q = (0, 1/5, 0)", "equivalent_wavevectors": 2, "frequency_cm-1": 12, "speed_km_per_s": 2.1, "lifetime_ps": 130, "percent_of_heat": 2.6}, {"branch": 1, "at": "q = (1/5, 0, 0)", "equivalent_wavevectors": 2, "frequency_cm-1": 17, "speed_km_per_s": 2.1, "lifetime_ps": 81, "percent_of_heat": 2.6}, {"branch": 3, "at": "q = (1/5, 1/5, 1/3)", "equivalent_wavevectors": 8, "frequency_cm-1": 39, "speed_km_per_s": 3.2, "lifetime_ps": 13, "percent_of_heat": 2.5}], "heat_capacity_weighted_anharmonic_linewidth_percent_of_frequency": 3.7, "cubic_forces_at_classical_thermal_displacements_percent_of_harmonic": 27, "four_phonon_percent_of_heat_carrying_phonons_scattering": 9, "tunnelling_percent_of_conductivity": 13}, "ground_state": {"method": "r²SCAN+rVV10", "program": "dft", "energy_above_hull_meV_per_atom": 0, "magnetic_order": "none"}, "notes_on_the_results": {"notes": ["The conductivity would be 9% higher without four-phonon scattering, and 4% higher in the relaxation-time approximation.", "Our own correction for the longest sound waves, which phono3py's mesh samples poorly, gives 12% of the conductivity.", "Tunnelling isn't calculated again for the mean values without four-phonon scattering, with one isotope of each element and in grains, but is held at 0.24 W/(m K).", "By the fitted force constants, the lowest optical mode at Γ is 46 cm⁻¹, moving the atoms mostly along b, with 78% of its kinetic energy on Te (41% on Te1 and 37% on Te2) and 22% on Sc (16% on Sc2); and the lowest mode of the waves that double the cell, at the zone-boundary point q = (0, 0, 1), is 28 cm⁻¹, moving the atoms mostly along b, with 81% of its kinetic energy on Te (52% on Te2 and 29% on Te1) and 19% on Sc (10% on Sc2). Under 40 cm⁻¹ the fit can be off by tens of cm⁻¹, and can hide a weak instability.", "A separate calculation of its harmonic spectrum, by frozen waves, found no imaginary mode at its own wavevectors.", "The remaining notes are on the crystal's structure and ground state.", "In r²SCAN+rVV10, a gap as narrow as this crystal's is often half the real one, or less."]}, "run_times": {"this_property": ["Drawing of randomly displaced supercells: 2 s on 4 vCPUs (Intel Xeon).", "r²SCAN+rVV10 single point, 74 runs: from 33 s (60 atoms, 12 k-points) to 2.5 min (100 atoms, 12 k-points) on 16 vCPUs, summing to 1.7 h.", "phono3py and FourPhonon, phonon Boltzmann transport with three-phonon scattering and randomly sampled four-phonon processes, after a fit of force constants to given forces (20 atoms, 300 three-phonon q-points): 4.2 min on 16 vCPUs (AMD EPYC).", "Together these used 28 vCPU-hours."]}}